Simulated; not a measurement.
{"formula": "BaAu6Si2", "space_group": "P4/mmm", "property": "relaxed structure and formation energy", "method": {"name": "r²SCAN", "program": "dft", "known_error": "On alloys and other crystals with few anions or none in our tests, it missed measured formation enthalpies by 0.05 eV per atom and volumes by 1.5% on average. Its competing phases and elements may have used any of our builds. Put on one zero, their energies agreed within 0.13 meV per atom in nine of ten, but about one magnetic run in fifty ended in another state."}, "notes": ["A learned potential took the relaxation's first steps, and DFT finished it. No distortion of lower symmetry was looked for, except any that an order of spins or orbitals brings, so the crystal may be unstable against one.", "The values with spin–orbit coupling rest on a further run, with no atom moved. All the others leave it out.", "The hull is built from a list of measured and predicted phases of these elements, in the same method. Most of those were relaxed by a learned potential and then loosely by DFT, which in a few left the potential's cell as it was.", "In our tests the cohesive energies of 22 transition metals missed by 0.4 eV per atom on average, and a compound carries its elements' errors in proportion.", "The states at the Fermi level are averaged over about 0.1 eV.", "A label such as Au1 counts that element's sites, in the structure's order.", "The formation energy is relative to bcc Ba, fcc Au and diamond Si.", "Our list of phases has no other structure of this formula, so none was compared."], "values": {"formation_energy_eV_per_atom": -0.294, "energy_above_hull_meV_per_atom": 99, "cohesive_energy_eV_per_atom": 3.84, "band_gap_eV": 0.0, "states_at_fermi_level_per_eV_per_atom": 0.25, "unenhanced_sommerfeld_coefficient_mJ_per_K2_per_mol_of_atoms": 0.59, "density_g_per_cm3": 10.92, "volume_Å3_per_atom": 23.24, "magnetic_order": "none", "formation_energy_with_spin_orbit_eV_per_atom": -0.293, "band_gap_with_spin_orbit_eV": 0.0, "states_at_fermi_level_with_spin_orbit_per_eV_per_atom": 0.25, "dimensions_of_bonding": 3, "is_polar": false, "nearest_neighbours_Å": {"Au–Si": 2.37, "Ba–Au": 3.27}, "neighbours": {"Ba": "12 Au (4 at 3.27 and 8 at 3.95 Å)", "Au1": "2 Si at 2.37 Å (180° apart) and 4 Ba at 3.27 Å", "Au2": "2 Si at 2.54 Å (180° apart) and 8 Au at 2.87 Å", "Au3": "2 Si at 2.46 Å (140° apart), 2 Au at 2.87 Å and 2 Ba at 3.95 Å [7 more Au at 3.27 to 3.95 Å]", "Si": "6 Au (1 at 2.37, 4 at 2.46 and 1 at 2.54 Å)"}, "lowest_mixture_of_other_formulas": [{"formula": "BaAu5Si2", "space_group": "Pnma", "share_of_atoms": 0.889, "formation_energy_eV_per_atom": -0.442, "structure_is_by_analogy": true}, {"formula": "Au", "share_of_atoms": 0.111}], "energy_above_that_mixture_meV_per_atom": 99}, "structure": {"cell": {"a": 4.618, "c": 9.811}, "sites": [["Ba", "1a", 0, 0, 0], ["Au", "1c", 0.5, 0.5, 0], ["Au", "1d", 0.5, 0.5, 0.5], ["Au", "4i", 0, 0.5, 0.3269], ["Si", "2h", 0.5, 0.5, 0.2412]], "relaxed_in": "r²SCAN", "before_relaxation": {"source": "a calculated one from the Alexandria database", "space_group": "P4/mmm", "cell": {"a": 4.694, "c": 9.854}, "sites": [["Ba", "1a", 0, 0, 0], ["Au", "1c", 0.5, 0.5, 0], ["Au", "1d", 0.5, 0.5, 0.5], ["Au", "4i", 0, 0.5, 0.3214], ["Si", "2h", 0.5, 0.5, 0.2419]]}}, "notes_on_the_results": {"notes": ["No lower state came from starting with parallel spins.", "Its electrons could fill whole bands, but these overlap the next by at least 1.29 eV."]}, "run_times": {"relaxation_and_ground_state": ["The learned potential PET-MAD, first guess at the structure, which DFT may not use (9 atoms): 9 s on 4 vCPUs (AMD EPYC).", "r²SCAN single point, 5 runs (9 atoms): from 10 s (192 k-points, light settings) to 20 s (192 k-points, spin-polarised, light settings) on 4 vCPUs (Intel Xeon), summing to 83 s.", "r²SCAN relaxation (9 atoms, 192 k-points, 5 steps): 23 s on 4 vCPUs (Intel Xeon).", "r²SCAN relaxation (9 atoms, 432 k-points, 4 steps): 23 s on 16 vCPUs (AMD EPYC).", "r²SCAN single point with band energies (9 atoms, 216 k-points, bands at 121 k-points): 9 s on 16 vCPUs (AMD EPYC).", "r²SCAN single point with density of states (9 atoms, 147 k-points, 1,176-point k-mesh for the density of states): 18 s on 4 vCPUs (Intel Xeon).", "r²SCAN+SOC single point with density of states (9 atoms, 147 k-points, 1,176-point k-mesh for the density of states): 44 s on 16 vCPUs (Intel Xeon).", "Together these used 29 vCPU-minutes."]}}